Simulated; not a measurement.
{"material": "amorphous SiO₂/largely crystalline HfO₂ with an oxide layer of Li", "family": "dipole layers between amorphous silica and largely crystalline hafnia", "design": {"dopant": "Li", "codopant": null, "share": 50}, "added_cations_1e14_per_cm2": {"Li": 7.26}, "method": "Learned potentials made this structure. NEP89 quenched the two films, and PET-MAD relaxed them, and then, with every mass set to 25 u, melted the middle of the stack at 5000 K, held it at 3200 K for 4.5 ps, cooled it to 1400 K in 9 ps and then to 100 K, and relaxed it. r²SCAN at 500 eV (PAW, Γ point, dipole correction) then relaxed it for up to 12 steps, towards 0.12 eV/Å. Atoms tagged 0 stayed where the potentials put them, and those tagged 2 moved as one body. The undoped stacks' and crystalline oxides' values were calculated beforehand in the DFT code, with the same PAW files. A threshold shift is the vacuum step of a blank, which is the same stack with a layer of HfO₂, less this stack's.", "check_against_measurements": "This method missed its check: for six elements, differences between mean shifts were 0.32 V off, where 0.25 was allowed and predicting no change gives 0.44. That supports a large change's direction, and not its size. The other quantities are unchecked. No measured shift was compared for Li.", "limits": "There is no silicon channel, gate metal or fixed charge, and the layer was put at the interface by hand. The potentials have no explicit long-range electrostatics. PET-MAD's energies favour large dipoles more than r²SCAN's do, so it probably exaggerates differences between layers. The slab's free faces can set its gap. The melt's height is fixed by an assumed volume for each oxide, which the added thickness mostly repeats.", "note": "This is one small glass. Its step scatters from glass to glass by 0.6 to 1.2 V, depending on the layer, so only the mean of many is a prediction. A state's shares are as the DFT code divides it among the atoms, and another division would give other shares.", "zero_of_the_shifts": "The blank only adds HfO₂ to HfO₂, which should shift nothing, yet its vacuum step lies 0.26 ± 0.05 V from that of the stack with no layer, for an unknown cause. So the zero of these shifts is unsure by about that much, and those from the blank were mostly more negative than the measured ones.", "threshold_shift_of_all_cells_V": {"mean": -0.852, "standard_error": 0.079, "cells": 126, "mean_from_the_stack_with_no_layer": -0.586}, "r2SCAN": {"vacuum_step_hafnia_less_silica_eV": -0.203, "slab_gap_eV": 4.1, "highest_filled_state_shares": {"Si": 0.0, "O": 0.94, "Hf": 0.06, "Li": 0.0}, "lowest_empty_state_shares": {"Si": 0.19, "O": 0.65, "Hf": 0.1, "Li": 0.07}, "threshold_shift_V": -1.638, "largest_force_left_eV_per_angstrom": 0.087, "dopants": {"Li": {"effective_coordination_number": 3.66, "oxygen_bond_angstrom": 1.988, "share_of_its_oxygens_on_Si": 0.5, "share_of_its_oxygens_on_Hf": 0.75}}, "Si_O_Si_bridges": 43, "oxygens_on_one_Si": 10, "O_O_bonds": 0}, "structure_from_the_learned_potentials": {"cell_angstrom": [10.5, 10.5, 28.0], "elements": "Si O O O O Si Si O O O Si O Si O O Si Si O Si Si O O O O O O O Si O O Si O O O O O O O Si O Si Si O O Si O Si O O O O Si O O O O Si O O O Si O O Si O O Si O O Si Si Si O O O O Hf O O Hf Hf O O O O O Hf O O O O O Hf O O O Hf O O O O O O Hf O O Hf Hf Hf O O O O O Hf O O Hf Hf Hf O O Hf O O Hf O O O O Hf Hf O O Hf O Hf O Hf Hf O Hf Hf O O O O Li Li Li O Li Li Li Li Li", "tags": "111110100100100011010101010011010011110010011010100100100001111001011011112111211211121112121122212211112122121221111112222221212122112222122222111111111111", "positions_angstrom": [[7.479, 2.306, 14.799], [9.096, 0.812, 10.954], [2.797, 8.614, 10.902], [0.072, 9.653, 14.901], [9.153, 2.707, 14.713], [1.683, 9.349, 6.175], [9.118, 7.052, 9.854], [3.358, 4.165, 8.771], [4.925, 0.256, 5.933], [8.7, 8.541, 10.335], [9.61, 0.079, 6.36], [5.833, 0.377, 8.4], [3.366, 1.774, 11.59], [0.012, 7.313, 9.052], [5.95, 8.423, 5.603], [5.747, 9.278, 8.67], [7.852, 1.486, 10.07], [2.596, 3.13, 12.04], [7.364, 8.308, 6.448], [6.11, 2.862, 12.099], [2.105, 6.207, 8.019], [8.759, 5.04, 13.666], [8.967, 1.576, 6.182], [1.918, 5.533, 12.782], [4.511, 8.769, 7.724], [5.338, 8.606, 10.089], [7.072, 8.589, 8.031], [4.584, 9.181, 6.13], [0.101, 3.66, 12.485], [2.577, 0.475, 12.102], [1.116, 0.447, 8.48], [5.63, 4.364, 12.028], [8.209, 4.13, 6.872], [3.106, 8.949, 5.452], [9.664, 7.477, 13.632], [4.777, 7.618, 12.402], [7.05, 0.049, 10.233], [4.828, 1.856, 12.254], [8.014, 2.541, 7.104], [8.266, 6.064, 8.772], [0.442, 8.531, 13.801], [0.682, 6.831, 7.647], [0.907, 7.991, 6.569], [0.648, 9.195, 12.32], [8.238, 9.87, 11.136], [1.533, 2.036, 8.465], [9.933, 3.947, 13.973], [8.243, 2.182, 8.676], [1.488, 4.897, 10.331], [2.145, 10.183, 7.487], [6.48, 2.259, 6.696], [1.789, 9.776, 11.332], [10.131, 0.107, 7.917], [10.202, 5.732, 6.991], [7.134, 2.393, 13.215], [7.892, 6.78, 6.278], [8.597, 5.654, 7.222], [3.987, 2.076, 7.505], [8.492, 9.428, 6.04], [9.03, 6.215, 11.266], [1.47, 4.324, 11.87], [3.795, 6.383, 10.13], [6.946, 2.688, 10.688], [5.31, 1.259, 7.137], [0.48, 10.253, 5.481], [3.576, 1.785, 10.007], [3.064, 2.584, 8.703], [1.156, 10.382, 9.983], [7.111, 6.85, 13.125], [2.675, 5.5, 9.338], [4.184, 7.789, 10.922], [8.633, 6.451, 12.862], [9.32, 8.406, 17.166], [6.612, 3.412, 15.6], [2.187, 9.344, 20.734], [8.766, 5.676, 16.647], [4.448, 4.094, 16.242], [1.41, 7.874, 17.272], [9.186, 9.344, 20.733], [4.095, 0.553, 15.676], [2.393, 6.496, 18.354], [3.937, 9.018, 22.547], [2.623, 5.194, 16.687], [0.566, 4.532, 14.974], [0.627, 0.1, 18.823], [2.183, 1.371, 20.533], [9.206, 1.68, 18.464], [0.474, 2.643, 18.104], [3.999, 5.092, 14.488], [5.686, 4.092, 20.733], [4.057, 2.387, 15.018], [9.187, 4.096, 20.736], [5.586, 6.682, 18.423], [3.91, 0.425, 18.998], [3.936, 1.325, 22.487], [0.435, 6.577, 22.497], [3.938, 10.457, 21.016], [7.481, 0.778, 15.246], [7.437, 6.576, 22.492], [2.188, 4.096, 20.731], [0.365, 5.704, 18.774], [7.442, 0.18, 18.865], [4.078, 2.584, 17.687], [5.714, 1.478, 18.485], [0.439, 3.766, 22.546], [9.31, 0.415, 16.945], [5.686, 7.871, 22.123], [0.435, 10.459, 21.017], [2.139, 5.829, 14.743], [7.435, 3.766, 22.548], [5.609, 0.186, 16.94], [0.436, 9.019, 22.546], [9.184, 1.372, 20.536], [2.265, 0.385, 16.655], [6.21, 8.721, 13.614], [1.706, 7.723, 14.372], [4.68, 9.842, 14.284], [7.55, 9.649, 16.948], [8.988, 6.66, 18.299], [9.186, 7.872, 22.123], [9.188, 6.623, 20.539], [3.938, 6.576, 22.495], [5.686, 2.62, 22.122], [5.684, 1.371, 20.536], [0.436, 1.326, 22.489], [2.23, 1.496, 18.414], [7.434, 9.017, 22.547], [3.988, 5.293, 18.978], [5.684, 6.619, 20.539], [3.96, 7.732, 18.14], [9.186, 2.62, 22.122], [2.185, 7.873, 22.126], [5.746, 5.474, 16.807], [7.089, 7.996, 18.113], [0.437, 5.211, 21.024], [5.687, 9.342, 20.73], [3.937, 5.209, 21.021], [7.437, 1.325, 22.493], [0.534, 9.551, 16.967], [7.437, 5.208, 21.021], [2.185, 6.623, 20.542], [2.186, 2.621, 22.118], [7.438, 10.459, 21.019], [3.936, 3.767, 22.546], [7.689, 9.583, 12.598], [7.465, 2.632, 18.209], [7.106, 8.48, 15.344], [9.399, 0.668, 14.991], [3.943, 3.512, 13.474], [7.374, 4.353, 17.487], [7.433, 5.504, 18.981], [7.279, 5.252, 15.445], [8.787, 7.371, 15.576], [6.659, 4.742, 10.458], [0.32, 4.41, 17.158], [5.242, 5.85, 13.022]]}, "structure_after_r2SCAN": {"cell_angstrom": [10.5, 10.5, 28.0], "elements": "Si O O O O Si Si O O O Si O Si O O Si Si O Si Si O O O O O O O Si O O Si O O O O O O O Si O Si Si O O Si O Si O O O O Si O O O O Si O O O Si O O Si O O Si O O Si Si Si O O O O Hf O O Hf Hf O O O O O Hf O O O O O Hf O O O Hf O O O O O O Hf O O Hf Hf Hf O O O O O Hf O O Hf Hf Hf O O Hf O O Hf O O O O Hf Hf O O Hf O Hf O Hf Hf O Hf Hf O O O O Li Li Li O Li Li Li Li Li", "tags": "111110100100100011010101010011010011110010011010100100100001111001011011112111211211121112121122212211112122121221111112222221212122112222122222111111111111", "positions_angstrom": [[7.77, 2.379, 14.834], [9.207, 0.801, 10.883], [2.9, 8.654, 10.946], [0.33, 9.751, 14.881], [9.421, 2.804, 14.717], [1.683, 9.349, 6.175], [9.105, 7.089, 9.837], [3.358, 4.165, 8.771], [4.925, 0.256, 5.933], [8.667, 8.59, 10.249], [9.61, 0.079, 6.36], [5.833, 0.377, 8.4], [3.535, 1.797, 11.582], [0.012, 7.313, 9.052], [5.95, 8.423, 5.603], [5.747, 9.278, 8.67], [7.94, 1.548, 10.112], [2.84, 3.192, 12.029], [7.364, 8.308, 6.448], [6.283, 2.846, 12.185], [2.105, 6.207, 8.019], [9.007, 5.112, 13.668], [8.967, 1.576, 6.182], [2.213, 5.551, 12.812], [4.511, 8.769, 7.724], [5.399, 8.602, 10.086], [7.072, 8.589, 8.031], [4.584, 9.181, 6.13], [0.34, 3.699, 12.542], [2.688, 0.533, 12.094], [1.116, 0.447, 8.48], [5.77, 4.345, 12.193], [8.209, 4.13, 6.872], [3.106, 8.949, 5.452], [9.818, 7.575, 13.621], [4.929, 7.629, 12.395], [7.042, 0.183, 10.338], [5.036, 1.799, 12.156], [8.014, 2.541, 7.104], [8.266, 6.064, 8.772], [0.605, 8.624, 13.767], [0.682, 6.831, 7.647], [0.907, 7.991, 6.569], [0.722, 9.284, 12.282], [8.279, 9.912, 11.104], [1.533, 2.036, 8.465], [10.199, 4.054, 14.019], [8.243, 2.182, 8.676], [1.533, 4.921, 10.38], [2.145, 10.183, 7.487], [6.48, 2.259, 6.696], [1.896, 9.835, 11.325], [10.131, 0.107, 7.917], [10.202, 5.732, 6.991], [7.318, 2.353, 13.275], [7.892, 6.78, 6.278], [8.597, 5.654, 7.222], [3.987, 2.076, 7.505], [8.492, 9.428, 6.04], [9.025, 6.291, 11.274], [1.689, 4.362, 11.915], [3.799, 6.404, 10.128], [7.178, 2.812, 10.79], [5.31, 1.259, 7.137], [0.48, 10.253, 5.481], [3.621, 1.79, 9.986], [3.064, 2.584, 8.703], [1.232, 10.38, 9.968], [7.257, 6.848, 13.265], [2.675, 5.5, 9.338], [4.257, 7.785, 10.946], [8.78, 6.526, 12.908], [9.686, 8.539, 17.145], [6.919, 3.498, 15.625], [2.581, 9.479, 20.697], [9.071, 5.84, 16.588], [4.757, 4.256, 16.229], [1.8, 7.965, 17.146], [9.58, 9.479, 20.696], [4.439, 0.771, 15.674], [2.77, 6.637, 18.329], [4.331, 9.153, 22.51], [2.892, 5.278, 16.695], [0.838, 4.652, 14.992], [1.038, 0.188, 18.787], [2.577, 1.506, 20.496], [9.591, 1.829, 18.438], [0.873, 2.763, 18.11], [4.275, 5.314, 14.525], [6.08, 4.228, 20.696], [4.385, 2.586, 14.93], [9.581, 4.231, 20.699], [5.972, 6.817, 18.385], [4.303, 0.56, 18.962], [4.33, 1.46, 22.45], [0.829, 6.712, 22.46], [4.332, 10.592, 20.979], [7.851, 0.859, 15.296], [7.831, 6.711, 22.455], [2.582, 4.231, 20.694], [0.744, 5.841, 18.74], [7.815, 0.323, 18.823], [4.429, 2.67, 17.598], [6.1, 1.618, 18.45], [0.833, 3.901, 22.509], [9.714, 0.556, 16.936], [6.08, 8.007, 22.086], [0.829, 10.594, 20.98], [2.392, 5.969, 14.765], [7.829, 3.901, 22.511], [5.968, 0.347, 16.909], [0.83, 9.155, 22.509], [9.578, 1.507, 20.499], [2.614, 0.521, 16.598], [6.39, 8.764, 13.68], [1.893, 7.807, 14.248], [4.945, 9.98, 14.317], [7.919, 9.794, 16.937], [9.358, 6.777, 18.253], [9.58, 8.007, 22.086], [9.582, 6.758, 20.502], [4.332, 6.711, 22.458], [6.08, 2.756, 22.085], [6.078, 1.506, 20.499], [0.83, 1.461, 22.452], [2.606, 1.594, 18.39], [7.828, 9.152, 22.51], [4.366, 5.409, 18.917], [6.078, 6.754, 20.502], [4.336, 7.862, 18.114], [9.58, 2.756, 22.085], [2.579, 8.008, 22.09], [6.088, 5.625, 16.744], [7.458, 8.136, 18.101], [0.831, 5.346, 20.987], [6.081, 9.478, 20.694], [4.331, 5.345, 20.984], [7.831, 1.46, 22.456], [0.908, 9.662, 16.926], [7.831, 5.343, 20.984], [2.579, 6.758, 20.505], [2.58, 2.756, 22.082], [7.832, 10.594, 20.982], [4.33, 3.902, 22.51], [7.831, 9.567, 12.586], [7.861, 2.774, 18.183], [7.373, 8.603, 15.353], [9.768, 0.824, 15.017], [4.185, 3.787, 13.412], [7.75, 4.491, 17.437], [7.808, 5.628, 18.936], [7.555, 5.382, 15.392], [9.036, 7.508, 15.582], [6.956, 4.812, 10.724], [0.869, 4.509, 17.205], [5.466, 5.933, 13.084]]}, "run_times": ["melt and quench of 2 cells with the learned potential PET-MAD, 64 runs (156 atoms): 1,979 to 5,468 s each on 4 vCPUs (AMD EPYC, Intel Xeon).", "r²SCAN relaxation, 126 runs (156 atoms): 79 to 797 s each on 16 vCPUs (AMD EPYC, Intel Xeon).", "HSE06 single point, 4 runs (156 atoms): 360 to 636 s each on 16 vCPUs (AMD EPYC, Intel Xeon)."]}